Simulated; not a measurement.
{"formula": "UAs2", "space_group": "P4/nmm", "property": "plasma frequency and Fermi velocity", "method": {"name": "r²SCAN", "program": "The DFT code and BoltzTraP2 26.3.1", "known_error": "In our tests on 28 metals, its plasma frequencies missed the measured ones by 13% in the median and were mostly too high, most of all in the magnets Fe and FeSn, at 1.7 and 2.6 times the measured."}, "notes": ["BoltzTraP2 interpolated the bands from 562 irreducible k-points. The sums over the Fermi surface are at 300 K, without spin–orbit coupling, averaged over magnetic domains. The plasma frequency is Drude's, unscreened. All electrons are taken to have one mean free path λ, which isn't calculated. Correlations that make electrons heavier are left out.", "In reality an actinide's 5f bands are much changed by spin–orbit coupling and by correlation, which are left out, so these figures are only a rough guide wherever those bands reach the Fermi level.", "These are the figures of the magnetic order that is given, and can change much with that order.", "The remaining notes are on the crystal's structure and ground state.", "A partly filled 5f shell has several states in r²SCAN, and a calculation can end in one that is up to 0.1 eV per atom above the lowest, with another gap and another ranking of the magnetic orders. In our tests, r²SCAN's volumes for metals with moments on uranium ran from 4% too small to 7% too large.", "DFT can miss strong correlation in the 5f bands of uranium, so the real states at the Fermi level may be quite different.", "r²SCAN can give a metal moments that are too large, or that the real one lacks, and can choose the wrong order."], "caution": "The crystal's structure or ground state is in some doubt; see the notes after the results.", "values": {"plasma_frequency_eV": 1.61, "rms_fermi_velocity_1e5_m_per_s": 2.14, "resistivity_times_mean_free_path_1e-16_ohm_m2": 49.1, "lowest_plasma_frequency_eV": 0.89, "highest_plasma_frequency_eV": 1.87, "resistivity_times_mean_free_path_along_best_axis_1e-16_ohm_m2": 37.2, "resistivity_times_mean_free_path_along_worst_axis_1e-16_ohm_m2": 136}, "structure": {"origin_choice": 2, "cell": {"a": 3.987, "c": 8.269}, "sites": [["U", "2c", 0.25, 0.25, 0.2823], ["As", "2a", 0.75, 0.25, 0], ["As", "2c", 0.25, 0.25, 0.6387]], "relaxed_in": "r²SCAN", "starting_structure": "a measured one from the Crystallography Open Database"}, "ground_state": {"method": "r²SCAN", "program": "dft", "energy_above_hull_meV_per_atom": 0, "magnetic_order": "antiferromagnetic"}, "notes_on_the_results": {"notes": ["The plasma frequency is 1.87 eV in the ab plane and 0.89 along c, with a root mean square of 1.61. On their own k-mesh, these sums have 0.47 states per eV and atom at the Fermi level.", "The resistivity times λ is 37.2 × 10⁻¹⁶ Ω m² in the ab plane and 136 along c, with a harmonic mean of 49.1.", "The remaining notes are on the crystal's structure and ground state.", "The ground state's moments on uranium are the spins alone, without the orbital moments that spin–orbit coupling brings. The real moments on uranium, and their order, may be quite different, and in many such metals they vanish.", "In its magnetic order, a distortion strains the crystal by up to 1.4% and shifts atoms by up to 0.05 Å, which is averaged out in the structure that is given."]}, "run_times": {"this_property": ["r²SCAN single point with band energies, 5 runs (12 atoms, 324 k-points, spin-polarised): from 98 s (bands at 82 k-points) to 2.7 min (bands at 562 k-points) on 16 vCPUs (AMD EPYC), summing to 11 min.", "BoltzTraP2, band interpolation and Boltzmann transport, 3 runs (12 atoms, 18 bands): from 4 s (82 irreducible k-points) to 7 s (562 irreducible k-points) on 4 vCPUs (AMD EPYC), summing to 16 s.", "Together these used 3.0 vCPU-hours."]}}